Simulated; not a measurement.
{"formula": "CoIr6B3", "space_group": "P2_1/m", "property": "relaxed structure and formation energy", "method": {"name": "r²SCAN", "program": "our DFT code", "known_error": "On magnetic metals in our tests, it missed measured formation enthalpies by 0.08 eV per atom and volumes by 2% on average. Its competing phases and elements may have used any of our builds. Put on one zero, their energies agreed within 0.13 meV per atom in nine of ten, but about one magnetic run in fifty ended in another state."}, "notes": ["A learned potential took the relaxation's first steps, and DFT finished it. No distortion of lower symmetry was looked for, except any that an order of spins or orbitals brings, so the crystal may be unstable against one.", "The values with spin–orbit coupling rest on a further run, with no atom moved and the spins started along c. All the others leave it out. In our tests on six compounds, our DFT code and VASP differed by 0.01 eV per atom on average in the coupling's effect on the formation energy.", "The hull is built from a list of measured and predicted phases of these elements, in the same method. Most of those were relaxed by a learned potential and then loosely by DFT, which in a few left the potential's cell as it was.", "In our tests the cohesive energies of 22 transition metals missed by 0.4 eV per atom on average, and a compound carries its elements' errors in proportion.", "The states at the Fermi level are averaged over about 0.1 eV.", "A label such as Ir1 counts that element's sites, in the structure's order.", "Our list of phases has no other structure of this formula, so none was compared.", "r²SCAN puts the magnetic metals Cr, Fe and Co too low in energy beside many of their compounds, so one that has been made can seem unstable, most of all where that element is among its competing phases. In our tests, the formation energies of CoSb, Co₂P, Zr₂Co, HfCo₂, FeGe, FeSi and Cr₃Si lay about 0.1 to 0.2 eV per atom above measured ones, but those of Pt's alloys with Cr or Fe (CrPt₃, FePt, FePt₃ and Fe₃Pt) lay about as far below.", "r²SCAN can give a metal moments that are too large, or that the real one lacks, and can choose the wrong order."], "caution": "Some of these results are doubtful; see the notes after them.", "structure": {"cell": {"a": 9.524, "b": 2.775, "c": 9.951, "beta": 113.87}, "sites": [["Co", "2e", 0.0345, 0.25, 0.4016], ["Ir", "2e", 0.2181, 0.25, 0.6911], ["Ir", "2e", 0.3884, 0.25, 0.3069], ["Ir", "2e", 0.5314, 0.25, 0.8951], ["Ir", "2e", 0.7036, 0.25, 0.5131], ["Ir", "2e", 0.8475, 0.25, 0.0821], ["Ir", "2e", 0.8896, 0.25, 0.8019], ["B", "2e", 0.2134, 0.25, 0.0932], ["B", "2e", 0.4233, 0.25, 0.6504], ["B", "2e", 0.6554, 0.25, 0.1369]], "relaxed_in": "r²SCAN", "before_relaxation": {"source": "a calculated one from the Alexandria database", "space_group": "P2_1/m", "cell": {"a": 9.503, "b": 2.796, "c": 10.028, "beta": 113.14}, "sites": [["Co", "2e", 0.0355, 0.25, 0.411], ["Ir", "2e", 0.2171, 0.25, 0.6949], ["Ir", "2e", 0.388, 0.25, 0.309], ["Ir", "2e", 0.5321, 0.25, 0.8945], ["Ir", "2e", 0.7054, 0.25, 0.5106], ["Ir", "2e", 0.8468, 0.25, 0.0779], ["Ir", "2e", 0.8917, 0.25, 0.798], ["B", "2e", 0.2129, 0.25, 0.0977], ["B", "2e", 0.4229, 0.25, 0.6513], ["B", "2e", 0.6544, 0.25, 0.1349]]}}, "values": {"formation_energy_eV_per_atom": -0.158, "energy_above_hull_meV_per_atom": 24, "cohesive_energy_eV_per_atom": 6.76, "band_gap_eV": 0.0, "states_at_fermi_level_per_eV_per_atom": 0.42, "unenhanced_sommerfeld_coefficient_mJ_per_K2_per_mol_of_atoms": 0.99, "density_g_per_cm3": 17.19, "volume_Å3_per_atom": 12.02, "magnetic_order": "ferromagnetic", "kind_of_order_is_decided_in_this_method": false, "net_moment_μB_per_formula_unit": 2.38, "formation_energy_with_spin_orbit_eV_per_atom": -0.142, "band_gap_with_spin_orbit_eV": 0.0, "states_at_fermi_level_with_spin_orbit_per_eV_per_atom": 0.44, "dimensions_of_bonding": 3, "is_polar": false, "nearest_neighbours_Å": {"Ir–B": 2.11, "Co–Ir": 2.6}, "neighbours": {"Co": "8 Ir at 2.60 to 2.95 Å and 4 Co (2 at 2.69 and 2 at 2.78 Å) [cuboctahedron]", "Ir1": "3 B at 2.15 Å, 3 Co (2 at 2.60 and 1 at 2.70 Å) and 7 Ir at 2.78 to 2.92 Å", "Ir2": "3 B (1 at 2.11 and 2 at 2.17 Å) and 9 Ir at 2.68 to 2.87 Å", "Ir3": "6 B (4 at 2.17 to 2.23 and 2 at 2.76 Å) and 8 Ir at 2.77 to 2.85 Å", "Ir4 and Ir6": "2 B at 2.11 to 2.19 Å (79 to 82° apart), 2 Co at 2.67 to 2.78 Å and 8 Ir at 2.68 to 2.97 Å", "Ir5": "3 B (1 at 2.11 and 2 at 2.12 Å), 8 Ir at 2.68 to 2.97 Å and 1 Co at 2.95 Å", "B1": "7 Ir (5 at 2.11 to 2.19 and 2 at 2.76 Å)", "B2 and B3": "6 Ir at 2.11 to 2.23 Å [BIr₆ trigonal prism]"}, "lowest_mixture_of_other_formulas": [{"formula": "Ir2B", "space_group": "P2_1/m", "share_of_atoms": 0.9, "formation_energy_eV_per_atom": -0.202, "structure_is_from": "our own calculations"}, {"formula": "Co", "share_of_atoms": 0.1}], "energy_above_that_mixture_meV_per_atom": 24}, "notes_on_the_results": {"notes": ["The formation energy is relative to ferromagnetic fcc Co (lower in r²SCAN than its usual form), fcc Ir and α-rhombohedral B.", "The magnetic order is undecided, since the lowest states are too close to rank with confidence."]}, "run_times": {"relaxation_and_ground_state": ["The learned potential PET-OMat, first guess at the structure, which DFT may not use (20 atoms): 8 s on 4 vCPUs (Intel Xeon).", "Our DFT code, r²SCAN single point (20 atoms, 48 k-points, spin-polarised): 33 s on 4 vCPUs (Intel Xeon).", "Our DFT code, r²SCAN single point, 19 runs: from 16 s (20 atoms, 192 k-points, light settings) to 5.0 min (80 atoms, 120 k-points, spin-polarised) on 16 vCPUs (Intel Xeon), summing to 26 min.", "Our DFT code, r²SCAN relaxation, 4 runs (spin-polarised): from 59 s (20 atoms, 168 k-points, 7 steps) to 5.9 min (80 atoms, 120 k-points, 5 steps) on 16 vCPUs (Intel Xeon), summing to 12 min.", "Our DFT code, r²SCAN single point with band energies (20 atoms, 480 k-points, bands at 288 k-points, spin-polarised): 82 s on 16 vCPUs (Intel Xeon).", "Our DFT code, r²SCAN single point with density of states (20 atoms, 99 k-points, 792-point k-mesh for the density of states, spin-polarised): 85 s on 16 vCPUs (AMD EPYC).", "Our DFT code, r²SCAN+SOC single point with density of states (20 atoms, 99 k-points, 792-point k-mesh for the density of states): 2.0 min on 16 vCPUs (Intel Xeon).", "Together these used 12 vCPU-hours."]}}